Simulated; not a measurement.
{"formula": "PdRh2Se4", "space_group": "C2/m", "property": "orbital make-up of the electronic states", "method": {"name": "r²SCAN, with Löwdin's projections of the states", "program": "our DFT code", "known_error": "In our tests on 61 crystals, our DFT code and VASP agreed within 0.05 eV on a centre and 1 point on a share nine times in ten, but another choice of orbitals often changes a share by 10 to 60% of itself, and typically moves a centre by 0.1 eV, or by 0.3 for an early metal's d and 0.7 for a metal's p."}, "notes": ["Our DFT code projects the states on free atoms' orbitals, made orthogonal by Löwdin's method, and our own script averages over energy, so counts and shares are approximate.", "A shell's centre is the mean energy of the middle 80% of its filled states, over all its element's atoms, and its marks are the means around their 10% and 90% points. Its count includes its share of the bonds, so a formally empty shell has one too.", "Energies are from the Fermi level, and states are counted down to −12 eV, or −17 for Se 4p. A shell may have gaps between its marks, so its centre is a mean and needn't be a level. Weight in a distant band can pull a mark far out, and the centre too.", "Densities of states are of both spins, and are converged to about 5%, except beside narrow peaks and in dips. Those at the Fermi level are averaged over about 0.1 eV, so beside a steep edge they take in its tail.", "The rest of the states lies in shells that aren't named, such as most elements' outer s, or in no orbital, as between the atoms. Most metals' empty p shells aren't projected on, so their neighbours' counts and shares take in part of that weight.", "These states are calculated without spin–orbit coupling, which would split Se 4p."], "structure": {"cell": {"a": 12.912, "b": 3.702, "c": 6.385, "beta": 117.83}, "sites": [["Pd", "2a", 0, 0, 0], ["Rh", "4i", 0.2624, 0, 0.2801], ["Se", "4i", 0.1273, 0, 0.4598], ["Se", "4i", 0.3594, 0, 0.0158]], "relaxed_in": "r²SCAN", "starting_structure": "a calculated one from the Alexandria database"}, "values": {"filled_shells": {"Pd 4d": {"electrons_per_atom": 9.0, "centre_eV": -3.12, "lower_mark_eV": -5.3, "upper_mark_eV": -1.2}, "Rh 4d": {"electrons_per_atom": 8.0, "centre_eV": -2.75, "lower_mark_eV": -5.3, "upper_mark_eV": -0.9}, "Se 4p": {"electrons_per_atom": 4.3, "centre_eV": -3.99, "lower_mark_eV": -6.1, "upper_mark_eV": -0.9}}, "states_at_the_fermi_level_per_eV_per_atom": 0.52, "mean_states_per_eV_per_atom_in_ranges_from_the_fermi_level": {"−1.5 to 0 eV": 0.78, "−0.3 to 0 eV": 0.48, "0 to 0.3 eV": 0.47, "0 to 1.5 eV": 0.4}, "shares_at_the_fermi_level_percent": {"Se 4p": 48, "Rh 4d": 24, "Pd 4d": 21, "the rest": 7}, "states_at_the_fermi_level_per_eV_per_atom_of_its_element": {"Pd 4d": 0.76, "Rh 4d": 0.44, "Se 4p": 0.44}}, "ground_state": {"method": "r²SCAN", "program": "our DFT code", "energy_above_hull_meV_per_atom": 46, "magnetic_order": "none"}, "notes_on_the_results": {"notes": ["Within 1.5 eV of the Fermi level the density of states, per eV and atom and averaged over about 0.1 eV, is highest (1.08) at −1.30 eV. Within 1.5 eV of the Fermi level it is lowest (0.25) at +0.75 eV."]}, "run_times": {"this_property": ["Our DFT code, r²SCAN single point with density of states (7 atoms, 700 k-points, 4,332-point k-mesh for the density of states): 53 s on 16 vCPUs (AMD EPYC)."]}}